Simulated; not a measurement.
{"formula": "Ni3Zn3Ge", "space_group": "R-3m", "property": "electric field gradients and quadrupole couplings", "method": {"name": "r²SCAN", "program": "our DFT code", "known_error": "In our tests on 74 crystals, 83 quadrupole couplings of various elements lay typically 10% from the measured ones, and within 25% four times in five, though small ones can be far off."}, "notes": ["The gradients are for atoms at rest. Vzz is the tensor's principal value of largest size. A coupling is the size of eQVzz/h, for the isotope's tabulated quadrupole moment Q (Stone, IAEA, INDC(NDS)-0833, 2021).", "The gradient at Ni is less sure than the known error says. In our repeats of gradients over 0.3 × 10²¹ V/m² that passed our other checks, our DFT code's and VASP's sizes differed by over a quarter at 17 of 48 sites of Ni and 12 of 44 of Ir, against 4% of all others."], "caution": "Some of these results are doubtful; see the notes after them.", "structure": {"cell": {"a": 7.956, "c": 4.965}, "sites": [["Ni", "9d", 0.5, 0, 0.5], ["Zn", "9e", 0.5, 0, 0], ["Ge", "3a", 0, 0, 0]], "relaxed_in": "r²SCAN", "starting_structure": "a calculated one from the Alexandria database"}, "values": {"sites": {"Ni": {"Vzz_1e21_V_per_m2": 2.76, "asymmetry": 0.54, "isotope": "61Ni", "quadrupole_coupling_size_MHz": 10.8, "highest_NQR_line_MHz": 5.66}, "Zn": {"Vzz_1e21_V_per_m2": 6.68, "asymmetry": 0.45, "Vzz_axis": "at 68° to its shortest bond (to Ni)", "isotope": "67Zn", "quadrupole_coupling_size_MHz": 19.7, "highest_NQR_line_MHz": 5.7}, "Ge": {"Vzz_1e21_V_per_m2": 7.86, "asymmetry": 0.0, "isotope": "73Ge", "quadrupole_coupling_size_MHz": 37.3, "highest_NQR_line_MHz": 6.21}}}, "ground_state": {"method": "r²SCAN", "program": "our DFT code", "energy_above_hull_meV_per_atom": 52, "magnetic_order": "none"}, "notes_on_the_results": {"notes": ["At Ni and Ge, a coarser mesh of k-points may change the gradient by up to a quarter, or by 0.04 × 10²¹ V/m² where it is small."]}, "run_times": {"this_property": ["Our DFT code, r²SCAN single point with electric field gradients (7 atoms, 17×17×17 k-mesh): 19 s on 16 vCPUs (AMD EPYC).", "Our DFT code, r²SCAN single point with electric field gradients (7 atoms, 13×13×13 k-mesh): 27 s on 4 vCPUs (AMD EPYC).", "Together these used 6.9 vCPU-minutes."]}}